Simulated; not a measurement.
{"formula": "Sc2Ni3Rh3", "space_group": "Pmmm", "property": "plasma frequency and Fermi velocity", "method": {"name": "r²SCAN", "program": "The DFT code and BoltzTraP2 26.3.1", "known_error": "In our tests on 28 metals, its plasma frequencies missed the measured ones by 13% in the median and were mostly too high, most of all in the magnets Fe and FeSn, at 1.7 and 2.6 times the measured."}, "notes": ["BoltzTraP2 interpolated the bands from 765 irreducible k-points. The sums over the Fermi surface are at 300 K, without spin–orbit coupling. The plasma frequency is Drude's, unscreened. All electrons are taken to have one mean free path λ, which isn't calculated. Correlations that make electrons heavier are left out.", "These are the figures of the magnetic order that is given, and can change much with that order.", "The remaining notes are on the crystal's structure and ground state.", "r²SCAN can give a metal moments that are too large, or that the real one lacks, and can choose the wrong order."], "values": {"plasma_frequency_eV": 4.37, "rms_fermi_velocity_1e5_m_per_s": 3.59, "resistivity_times_mean_free_path_1e-16_ohm_m2": 10.2, "lowest_plasma_frequency_eV": 3.98, "highest_plasma_frequency_eV": 4.58, "resistivity_times_mean_free_path_along_best_axis_1e-16_ohm_m2": 9.14, "resistivity_times_mean_free_path_along_worst_axis_1e-16_ohm_m2": 12.2, "spin_polarisation_of_current_percent": -4}, "structure": {"cell": {"a": 3.831, "b": 3.883, "c": 7.393}, "sites": [["Sc", "2q", 0, 0, 0.248], ["Ni", "1e", 0, 0.5, 0], ["Ni", "2t", 0.5, 0.5, 0.2436], ["Rh", "1b", 0.5, 0, 0], ["Rh", "1d", 0.5, 0, 0.5], ["Rh", "1g", 0, 0.5, 0.5]], "relaxed_in": "r²SCAN", "starting_structure": "a calculated one from the Alexandria database"}, "ground_state": {"method": "r²SCAN", "program": "dft", "energy_above_hull_meV_per_atom": 55, "magnetic_order": "ferromagnetic"}, "notes_on_the_results": {"notes": ["The plasma frequency is 4.58 eV along b, 4.52 along a and 3.98 along c, with a root mean square of 4.37.", "The resistivity times λ is 9.14 × 10⁻¹⁶ Ω m² along a, 9.62 along b and 12.2 along c, with a harmonic mean of 10.2.", "The mean plasma frequency is 3.02 eV for the majority spin and 3.15 eV for the minority spin, which add in squares. In these sums the two spins have 0.29 and 0.48 states per eV and atom, with root-mean-square velocities of 4.05 and 3.28 × 10⁵ m/s. With one relaxation time, the current's spin polarisation is 4%, in favour of the minority spin."]}, "run_times": {"this_property": ["r²SCAN single point with band energies, 6 runs (8 atoms, 800 k-points, spin-polarised): from 13 s (bands at 383 k-points) to 25 s (bands at 320 k-points) on 16 vCPUs (AMD EPYC), summing to 1.7 min.", "BoltzTraP2, band interpolation and Boltzmann transport, 3 runs (8 atoms, 19 bands): from 10 s (125 irreducible k-points) to 17 s (765 irreducible k-points) on 4 vCPUs (AMD EPYC), summing to 38 s.", "Together these used 30 vCPU-minutes."]}}